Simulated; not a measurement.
{"formula": "Cs4OCl2", "space_group": "C2/m", "property": "band gap", "method": {"name": "HSE06, without phonons or spin–orbit coupling, but for the values that name the coupling", "program": "dft", "known_error": "In our tests on 150 semiconductors to which it gave 1 to 4 eV, HSE06 missed the measured gap by 0.3 eV on average, and was up to about 1 eV too narrow in ionic ones."}, "notes": ["Coordinates of k are in the reciprocal axes of the conventional cell."], "structure": {"cell": {"a": 13.269, "b": 4.405, "c": 9.092, "beta": 114.3}, "sites": [["Cs", "4i", 0.0601, 0, 0.3374], ["Cs", "4i", 0.349, 0, 0.9495], ["O", "2a", 0, 0, 0], ["Cl", "4i", 0.3411, 0, 0.3342]], "relaxed_in": "r²SCAN+rVV10", "starting_structure": "a calculated one from the Alexandria database"}, "values": {"band_gap_eV": 2.89, "gap_type": "indirect", "valence_top_at": "zone-boundary point k = (0.5, 0.5, 0)", "conduction_bottom_at": "Γ", "least_direct_gap_eV": 3.13, "least_direct_gap_at": "Γ", "band_gap_with_spin_orbit_eV": 2.88}, "ground_state": {"method": "r²SCAN+rVV10", "program": "dft", "energy_above_hull_meV_per_atom": 29, "band_gap_eV": 2.03, "magnetic_order": "none"}, "notes_on_the_results": {"notes": ["The gap with spin–orbit coupling is HSE06's, less the 0.01 eV that the coupling takes from the gap in r²SCAN on this structure."]}, "run_times": {"this_property": ["HSE06 single point with band energies (7 atoms, 45 k-points, bands at 5 k-points): 17 s on 16 vCPUs (Intel Xeon).", "r²SCAN single point, 2 runs (7 atoms): 9 s (45 k-points) and 19 s (189 k-points) on 4 vCPUs (Intel Xeon).", "r²SCAN single point with band energies, 2 runs (7 atoms, 45 k-points): 10 s (bands at 19 k-points) and 20 s (bands at 90 k-points) on 4 vCPUs (Intel Xeon).", "r²SCAN+SOC single point with band energies (7 atoms, 45 k-points, with a search for the band edges over many further k-points): 17 s on 16 vCPUs (Intel Xeon).", "Together these used 13 vCPU-minutes.", "Of these, the runs added for a study of the band edges with spin–orbit coupling (methods run: r²SCAN, r²SCAN+SOC) used 8.4 vCPU-minutes.", "A calculation may also rest on runs that weren't added for it."]}}